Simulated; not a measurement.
{"formula": "Eu2W3O12", "space_group": "C2/c", "property": "the electronic and static permittivities, Born charges and optical vibrations at Γ", "method": {"name": "the dielectric response, starting from the crystal as relaxed in HSE06", "program": "our DFT code", "run_in": "HSE06", "as_run": ["Our DFT code calculated the response to a field and the vibrations at Γ by perturbation theory in HSE06, for the relaxed crystal, in its magnetic order. The force constants come from a coarser k-mesh than usual, on which soft polar vibrations come out too soft."], "by_quantity": ["birefringence: HSE06, of the electrons alone, at long wavelengths; in size", "refractive index: HSE06, of the electrons alone, at long wavelengths"], "in_general": "Perturbation theory gives the electronic permittivity and, except in most magnets, the Born charges. Where it can't take the ground state's functional, another stands in. Harmonic vibrations give the ions' part. Against measurements, r²SCAN's electronic permittivity was typically 5% off (HSE06's 2%), at worst 31% high or 66% low, and the top frequency 3%. Across 120 crystals, r²SCAN's static permittivity was typically 4% off below 20, and 21% above. Our DFT code gives the electrons' response and force constants. A repeat uses VASP. Our own scripts take slopes where runs give only forces or Berry phases, impose symmetry and sum rules, find the modes, and apply Gonze and Lee's formulas.", "caveats": ["In our test on EuS, HSE06's electronic permittivity was about two fifths above the measured one."]}, "notes": ["Our DFT code calculated the response to a field and the vibrations at Γ by perturbation theory in HSE06, for the relaxed crystal, in its magnetic order. The force constants come from a coarser k-mesh than usual, on which soft polar vibrations come out too soft.", "In our test on EuS, HSE06's electronic permittivity was about two fifths above the measured one."], "structure": {"cell": {"a": 7.718, "b": 11.507, "c": 11.471, "beta": 109.55}, "sites": [["Eu", "8f", 0.1639, 0.1225, 0.0927], ["W", "4e", 0, 0.8676, 0.25], ["W", "8f", 0.1446, 0.3943, 0.5502], ["O", "8f", 0.0544, 0.2843, 0.4433], ["O", "8f", 0.0619, 0.4628, 0.9256], ["O", "8f", 0.1273, 0.21, 0.8889], ["O", "8f", 0.1377, 0.0488, 0.4591], ["O", "8f", 0.163, 0.0438, 0.7182], ["O", "8f", 0.223, 0.3254, 0.6972]], "relaxed_in": "HSE06", "starting_structure": "a measured one from the Crystallography Open Database"}, "values": {"electronic_permittivity": 3.7, "static_permittivity": 11.1, "refractive_index": 1.924, "birefringence": 0.043, "lowest_optical_vibration_at_Γ_in_cm⁻¹": 43, "highest_vibration_at_Γ_without_the_longitudinal_shift_in_cm⁻¹": 981, "highest_vibration_at_Γ_with_the_longitudinal_shift_in_cm⁻¹": 999}, "notes_on_the_results": {"notes": ["Electronic permittivity ε∞, with the ions held: 3.69 along b, and from 3.63 to 3.79 in the plane of a and c, with a mean of 3.70. Well below the gap and above the vibrations, the mean gives a refractive index of 1.924, and the birefringence is 0.043.", "Born charges in e, as means over directions, with their range over an element's sites: Eu +4.61, W +4.75 to +5.22, O −2.34 to −1.73.", "Static permittivity, with the ions free and the cell held: 10.0 along b, and from 11.1 to 12.2 in the plane of a and c, with a mean of 11.1. Of the 7.43 that the ions add to the mean, 1.38 comes from the vibration at 153 cm⁻¹ (kinetic energy 51% Eu, 24% O and 25% W) and 1.34 from that at 146 cm⁻¹ (63% Eu, 23% W and 14% O). The lowest vibration that adds 0.1 or more is at 83 cm⁻¹ (72% W, 16% O and 12% Eu), and adds 0.11. The polar vibrations' mean frequency, weighted by what each adds and taken over inverse squares, is 175 cm⁻¹.", "Optical vibrations at Γ, without the longitudinal shift, run from 43 to 981 cm⁻¹, and number 99. The lowest one's kinetic energy is 51% W, 31% Eu and 18% O, and the highest one's 99% O. With the field that a long polar wave brings, the highest frequency in any direction is 999 cm⁻¹."]}, "run_times": {"this_calculation": ["Our DFT code, HSE06 DFPT Γ-point phonons with their ground state (34 atoms, 12 k-points, spin-polarised): 8.2 h on 32 vCPUs (Intel Xeon).", "Our DFT code, HSE06 single point (34 atoms, 18 k-points, spin-polarised): 36 min on 16 vCPUs (AMD EPYC).", "Our DFT code, HSE06 DFPT permittivity and Born charges with their ground state (34 atoms, 18 k-points, spin-polarised): 67 min on 32 vCPUs (AMD EPYC).", "Together these used 307 vCPU-hours."]}}